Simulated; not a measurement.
{"formula": "SmSI", "space_group": "R-3m", "property": "infrared spectrum", "method": {"name": "r²SCAN+rVV10, from the harmonic vibrations at Γ and the Born charges, with the response to a field in r²SCAN", "program": "our DFT code", "known_error": "In our tests of r²SCAN on 200 measured infrared and Raman lines of 41 crystals, half of the frequencies were within 1.6% and nine in ten within 7%, soft ones worst, but no intensity was compared with a measurement; none of those tests used our PAW files with 4f in the core."}, "notes": ["By symmetry, the optical modes are 3A1g + 3Eg, seen in Raman spectra alone; and 2A2u + 2Eu, seen in infrared spectra alone.", "Only a few kinds of bond are examined in naming a mode's motion, so it may also stretch others.", "The lines are at their harmonic, transverse frequencies. Stability away from Γ wasn't calculated. Intensities are areas, averaged over directions and for a mole of the formula as it's written. A relative one has the largest as 100, and is null where symmetry forbids the line. Brackets give the direction of the field that is absorbed. Only the main shares of the kinetic energy are given.", "The values leave out spin–orbit coupling.", "The remaining notes are on the crystal's structure and ground state.", "Sm is calculated as trivalent, with its 4f electrons held in the core, so their moment and levels are left out. Its PAW file is pslibrary's, regenerated with an added f projector that was set by agreement with VASP.", "Sm's empty 4f level may really lie below the conduction band, and narrow the gap.", "The gap in r²SCAN+rVV10 is usually too narrow, unless a real 4f level lies inside it.", "With spin–orbit coupling a gap in r²SCAN+rVV10 is usually too narrow, so it needn't be nearer the real one than the gap without.", "The ground state's values with spin–orbit coupling are our DFT code's without it, plus the changes that VASP finds in r²SCAN, since our DFT code can't add it with our PAW files that hold 4f electrons in the core."], "caution": "The crystal's structure or ground state is in some doubt; see the notes after the results.", "values": {"infrared_active_lines": 4, "strongest_line_cm-1": 256, "its_intensity_km_per_mol": 602, "total_intensity_km_per_mol": 801, "highest_polar_longitudinal_frequency_cm-1": 311, "lines": [{"frequency_cm-1": 49, "symmetry": "Eg", "relative_intensity": null, "raman_active": true, "kinetic_energy": "I 66%, Sm 30%"}, {"frequency_cm-1": 75, "symmetry": "A1g", "relative_intensity": null, "raman_active": true, "kinetic_energy": "I 74%, Sm 26%"}, {"frequency_cm-1": 78, "symmetry": "Eu (⊥ c)", "relative_intensity": 12, "raman_active": false, "kinetic_energy": "I 59%, Sm 37%"}, {"frequency_cm-1": 87, "symmetry": "Eg", "relative_intensity": null, "raman_active": true, "kinetic_energy": "Sm 62%, I 34%"}, {"frequency_cm-1": 114, "symmetry": "A2u (∥ c)", "relative_intensity": 2, "raman_active": false, "kinetic_energy": "I 59%, Sm 36%"}, {"frequency_cm-1": 146, "symmetry": "A1g", "relative_intensity": null, "raman_active": true, "kinetic_energy": "Sm 74%, I 26%"}, {"frequency_cm-1": 254, "symmetry": "A1g", "relative_intensity": null, "raman_active": true, "kinetic_energy": "S 100%", "motion": "stretches Sm–S"}, {"frequency_cm-1": 256, "symmetry": "Eu (⊥ c)", "relative_intensity": 100, "raman_active": false, "kinetic_energy": "S 85%", "motion": "stretches Sm–S"}, {"frequency_cm-1": 262, "symmetry": "A2u (∥ c)", "relative_intensity": 18, "raman_active": false, "kinetic_energy": "S 85%, Sm 15%", "motion": "stretches Sm–S"}, {"frequency_cm-1": 283, "symmetry": "Eg", "relative_intensity": null, "raman_active": true, "kinetic_energy": "S 92%", "motion": "stretches Sm–S"}]}, "structure": {"cell": {"a": 4.552, "c": 32.735}, "sites": [["Sm", "6c", 0, 0, 0.1119], ["S", "6c", 0, 0, 0.1982], ["I", "6c", 0, 0, 0.3842]], "relaxed_in": "r²SCAN+rVV10", "starting_structure": "a measured one from the Crystallography Open Database"}, "ground_state": {"method": "r²SCAN+rVV10", "program": "our DFT code", "energy_above_hull_meV_per_atom": 0, "magnetic_order_without_4f_moments": "none"}, "notes_on_the_results": {"notes": ["The Born charges, as means over directions and each element's atoms, are 3.54 for Sm, −2.32 for S and −1.22 for I. A line's dipole needn't follow from the mean Born charges, since their principal values run from 2.51 to 4.05 for Sm and from −2.67 to −1.61 for S.", "The remaining notes are on the crystal's structure and ground state.", "The ground state's band edges weren't searched for again with spin–orbit coupling, so its gap with that may be too wide."]}, "run_times": {"this_property": ["Our DFT code, r²SCAN+rVV10 finite-difference Γ-point phonons with their ground state (6 atoms, 50 k-points): 91 s on 16 vCPUs (AMD EPYC).", "Our DFT code, r²SCAN DFPT permittivity and Born charges with their ground state (6 atoms, 50 k-points, 72-point k-mesh for the field's response in a reduced basis, 560-point k-mesh for the sum of the electric susceptibility): 2.6 min on 4 vCPUs (AMD EPYC).", "Together these used 35 vCPU-minutes."]}}